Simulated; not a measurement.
{"series": "Monolayers with Fe on the site of an anion", "what_changes": "the host", "about": "These values are gathered from the members' own records, and the series may have further members that aren't given here. A pair of members is compared in the methods that have both. The methods disagree on it if two put it in opposite orders, each by more than any stated margin, and it's otherwise too close to tell if one is within that margin. Signs are counted likewise. A percentage is null where the mean size is within the margin. Agreement between methods doesn't show that they're right.", "quantities": [{"quantity": "the neutral defect's formation energy, with every element from its own phase, in eV", "methods_and_checks": ["Plane-wave DFT, of single defects or pairs in free-standing monolayers, in cells of 72 to 252 sites at Γ, with no spin–orbit coupling. Each charge's lowest shape and spin was searched for, and charged cells are corrected to a lone defect. HSE06, r²SCAN+rVV10 and rev-vdW-DF2 are relaxed on their own lattices. The screened hybrid, whose exact exchange follows the sheet's screening, is a single point on HSE06's structure. X_Y is X on a site of Y, v a vacancy, ad an adatom and i an interstitial. The levels missed their lab check, by about 15% of the gap against 12 that were measured on substrates, and ordered those no better than chance. HSE06's type of doping was right in 24 of 26 cases. No formation energy was checked against a measurement."], "members": [{"member": "Fe_S in MoS₂", "note": "Its reservoir is a metal that HSE06 suits poorly.", "HSE06": 3.37, "r²SCAN+rVV10": 4.09, "rev-vdW-DF2": 4.27}, {"member": "Fe_S in WS₂", "note": "Its reservoir is a metal that HSE06 suits poorly.", "HSE06": 3.79, "r²SCAN+rVV10": 4.36, "rev-vdW-DF2": 4.3}, {"member": "Fe_Se in WSe₂", "note": "Its reservoir is a metal that HSE06 suits poorly.", "HSE06": 3.51, "r²SCAN+rVV10": 4.06, "rev-vdW-DF2": 4.1}, {"member": "Fe_Se in MoSe₂", "note": "Its reservoir is a metal that HSE06 suits poorly.", "HSE06": 3.21, "r²SCAN+rVV10": 3.84, "rev-vdW-DF2": 3.92}, {"member": "Fe_Te in MoTe₂", "note": "Its reservoir is a metal that HSE06 suits poorly.", "HSE06": 2.65, "r²SCAN+rVV10": 3.18, "rev-vdW-DF2": 3.23}, {"member": "Fe_N in h-BN", "note": "Its reservoir is a metal that HSE06 suits poorly. The defect bends or strains the whole cell, so its energies depend on the cell's size, and a substrate would change them.", "HSE06": 8.81, "r²SCAN+rVV10": 9.04, "rev-vdW-DF2": 8.33}, {"member": "Fe_Se in InSe", "note": "Its reservoir is a metal that HSE06 suits poorly. At the charge 0 the same atoms were 0.2 eV lower as another defect, in HSE06, which isn't counted.", "HSE06": 4.16, "r²SCAN+rVV10": 4.64, "rev-vdW-DF2": 4.36}, {"member": "Fe_S in HfS₂", "note": "Its reservoir is a metal that HSE06 suits poorly. The defect overlaps its images, so this value depends on the cell's size. In r²SCAN+rVV10 it moves by +0.13 eV from Γ to the zone's boundary. At the charge 0, r²SCAN+rVV10 has another shape or spin than HSE06, and rev-vdW-DF2 starts from that.", "HSE06": 4.78, "r²SCAN+rVV10": 5.27, "rev-vdW-DF2": 4.86}, {"member": "Fe_Se in PtSe₂", "note": "Its reservoir is a metal that HSE06 suits poorly. The defect overlaps its images, so this value depends on the cell's size. In r²SCAN+rVV10 it moves by +0.20 eV from Γ to the zone's boundary.", "HSE06": 1.82, "r²SCAN+rVV10": 2.41, "rev-vdW-DF2": 2.47}, {"member": "Fe_S in SnS₂", "note": "Its reservoir is a metal that HSE06 suits poorly. At the charge 0 the same atoms were 0.8 eV lower as another defect, in HSE06, which isn't counted.", "HSE06": 2.68}], "agreement": {"margin": 0.1, "all methods": {"on_each_member's_sign": {"agree": 9, "disagree": 0}, "on_each_pair's_order": {"agree": 32, "disagree": 1, "too_close_to_tell": 3}}, "r²SCAN+rVV10 against HSE06": {"on_each_member's_sign": {"agree": 9, "disagree": 0}, "on_each_pair's_order": {"agree": 35, "disagree": 0, "too_close_to_tell": 1}, "mean_difference": 0.532, "mean_absolute_difference_as_percent_of_the_mean_size": 13.3, "mean_absolute_difference_in_changes_between_members_as_percent_of_their_mean_size": 7.2}, "rev-vdW-DF2 against HSE06": {"on_each_member's_sign": {"agree": 9, "disagree": 0}, "on_each_pair's_order": {"agree": 32, "disagree": 1, "too_close_to_tell": 3}, "mean_difference": 0.416, "mean_absolute_difference_as_percent_of_the_mean_size": 13.0, "mean_absolute_difference_in_changes_between_members_as_percent_of_their_mean_size": 22.9}}}, {"quantity": "the (+1/0) level, in eV above the middle of each method's own gap", "methods_and_checks": ["Plane-wave DFT, of single defects or pairs in free-standing monolayers, in cells of 72 to 252 sites at Γ, with no spin–orbit coupling. Each charge's lowest shape and spin was searched for, and charged cells are corrected to a lone defect. HSE06, r²SCAN+rVV10 and rev-vdW-DF2 are relaxed on their own lattices. The screened hybrid, whose exact exchange follows the sheet's screening, is a single point on HSE06's structure. X_Y is X on a site of Y, v a vacancy, ad an adatom and i an interstitial. The levels missed their lab check, by about 15% of the gap against 12 that were measured on substrates, and ordered those no better than chance. HSE06's type of doping was right in 24 of 26 cases. No formation energy was checked against a measurement."], "members": [{"member": "Fe_S in MoS₂", "note": "HSE06's gap is 2.22 eV.", "HSE06": -0.28, "screened hybrid": -0.24, "r²SCAN+rVV10": -0.26, "rev-vdW-DF2": -0.21}, {"member": "Fe_S in WS₂", "note": "HSE06's gap is 2.36 eV.", "HSE06": -0.3, "screened hybrid": -0.29, "r²SCAN+rVV10": -0.35, "rev-vdW-DF2": -0.53}, {"member": "Fe_Se in WSe₂", "note": "HSE06's gap is 2.08 eV.", "HSE06": -0.36, "r²SCAN+rVV10": -0.31, "rev-vdW-DF2": -0.27}, {"member": "Fe_Se in MoSe₂", "note": "HSE06's gap is 1.98 eV.", "HSE06": -0.35, "screened hybrid": -0.31, "r²SCAN+rVV10": -0.3, "rev-vdW-DF2": -0.26}, {"member": "Fe_Te in MoTe₂", "note": "HSE06's gap is 1.57 eV.", "HSE06": -0.37, "screened hybrid": -0.3, "r²SCAN+rVV10": -0.31, "rev-vdW-DF2": -0.25}, {"member": "Fe_N in h-BN", "note": "HSE06's gap is 5.67 eV.", "HSE06": -1.0, "screened hybrid": -0.79, "r²SCAN+rVV10": -1.44, "rev-vdW-DF2": -1.58}, {"member": "Fe_Se in InSe", "note": "HSE06's gap is 2.27 eV. At the charge +1 the same atoms were 0.4 eV lower as another defect, in r²SCAN+rVV10's rough search, though against the neutral state the counted one then gained most of that in the main cell. At the charge 0 the same atoms were 0.2 eV lower as another defect, in HSE06, which isn't counted.", "HSE06": 0.05, "screened hybrid": -0.01, "r²SCAN+rVV10": -0.17}, {"member": "Fe_S in HfS₂", "note": "HSE06's gap is 2.18 eV. At the charge 0, r²SCAN+rVV10 has another shape or spin than HSE06, and rev-vdW-DF2 starts from that.", "HSE06": 0.82, "screened hybrid": 0.81, "r²SCAN+rVV10": 0.48}, {"member": "Fe_Se in PtSe₂", "note": "HSE06's gap is 1.98 eV.", "screened hybrid": -0.26, "r²SCAN+rVV10": -0.25, "rev-vdW-DF2": -0.31}, {"member": "Fe_S in SnS₂", "note": "HSE06's gap is 2.52 eV. At the charge 0 the same atoms were 0.8 eV lower as another defect, in HSE06, which isn't counted."}]}, {"quantity": "the (0/-1) level, in eV above the middle of each method's own gap", "methods_and_checks": ["Plane-wave DFT, of single defects or pairs in free-standing monolayers, in cells of 72 to 252 sites at Γ, with no spin–orbit coupling. Each charge's lowest shape and spin was searched for, and charged cells are corrected to a lone defect. HSE06, r²SCAN+rVV10 and rev-vdW-DF2 are relaxed on their own lattices. The screened hybrid, whose exact exchange follows the sheet's screening, is a single point on HSE06's structure. X_Y is X on a site of Y, v a vacancy, ad an adatom and i an interstitial. The levels missed their lab check, by about 15% of the gap against 12 that were measured on substrates, and ordered those no better than chance. HSE06's type of doping was right in 24 of 26 cases. No formation energy was checked against a measurement."], "members": [{"member": "Fe_S in MoS₂", "note": "HSE06's gap is 2.22 eV.", "HSE06": 0.69, "screened hybrid": 0.76, "r²SCAN+rVV10": 0.74, "rev-vdW-DF2": 0.78}, {"member": "Fe_S in WS₂", "note": "HSE06's gap is 2.36 eV.", "HSE06": 0.82, "screened hybrid": 0.87, "r²SCAN+rVV10": 0.94, "rev-vdW-DF2": 1.16}, {"member": "Fe_Se in WSe₂", "note": "HSE06's gap is 2.08 eV.", "HSE06": 0.62, "screened hybrid": 0.67, "r²SCAN+rVV10": 0.69, "rev-vdW-DF2": 0.72}, {"member": "Fe_Se in MoSe₂", "note": "HSE06's gap is 1.98 eV.", "HSE06": 0.49, "screened hybrid": 0.58, "r²SCAN+rVV10": 0.59, "rev-vdW-DF2": 0.63}, {"member": "Fe_Te in MoTe₂", "note": "HSE06's gap is 1.57 eV.", "HSE06": 0.25, "screened hybrid": 0.35, "r²SCAN+rVV10": 0.35, "rev-vdW-DF2": 0.44}, {"member": "Fe_N in h-BN", "note": "HSE06's gap is 5.67 eV.", "HSE06": 1.77, "screened hybrid": 1.96, "r²SCAN+rVV10": 1.44, "rev-vdW-DF2": 1.68}, {"member": "Fe_Se in InSe", "note": "HSE06's gap is 2.27 eV. At the charge 0 the same atoms were 0.2 eV lower as another defect, in HSE06, which isn't counted.", "HSE06": 0.85, "screened hybrid": 0.84, "r²SCAN+rVV10": 0.9, "rev-vdW-DF2": 1.02}, {"member": "Fe_S in HfS₂", "note": "No such level was found in or near the gap."}, {"member": "Fe_Se in PtSe₂", "note": "HSE06's gap is 1.98 eV.", "HSE06": 0.52, "screened hybrid": 0.54, "r²SCAN+rVV10": 0.6, "rev-vdW-DF2": 0.8}, {"member": "Fe_S in SnS₂", "note": "HSE06's gap is 2.52 eV. At the charge 0 the same atoms were 0.8 eV lower as another defect, in HSE06, which isn't counted. At the charge -1 the same atoms were 0.5 eV lower as another defect, in r²SCAN+rVV10's rough search, which isn't counted.", "HSE06": 1.01, "screened hybrid": 0.9}], "agreement": {"margin": 0.1, "all methods": {"on_each_member's_sign": {"agree": 9, "disagree": 0}, "on_each_pair's_order": {"agree": 27, "disagree": 0, "too_close_to_tell": 9}}, "screened hybrid against HSE06": {"on_each_member's_sign": {"agree": 9, "disagree": 0}, "on_each_pair's_order": {"agree": 28, "disagree": 0, "too_close_to_tell": 8}, "mean_difference": 0.05, "mean_absolute_difference_as_percent_of_the_mean_size": 9.8, "mean_absolute_difference_in_changes_between_members_as_percent_of_their_mean_size": 19.9}, "r²SCAN+rVV10 against HSE06": {"on_each_member's_sign": {"agree": 8, "disagree": 0}, "on_each_pair's_order": {"agree": 23, "disagree": 0, "too_close_to_tell": 5}, "mean_difference": 0.03, "mean_absolute_difference_as_percent_of_the_mean_size": 15.0, "mean_absolute_difference_in_changes_between_members_as_percent_of_their_mean_size": 26.5}, "rev-vdW-DF2 against HSE06": {"on_each_member's_sign": {"agree": 8, "disagree": 0}, "on_each_pair's_order": {"agree": 22, "disagree": 0, "too_close_to_tell": 6}, "mean_difference": 0.152, "mean_absolute_difference_as_percent_of_the_mean_size": 23.3, "mean_absolute_difference_in_changes_between_members_as_percent_of_their_mean_size": 31.8}}}]}